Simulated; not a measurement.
{"formula": "Sr2MnPaO6", "space_group": "I4/mmm", "property": "Bader charges", "method": {"name": "r²SCAN+U (U = 1.7 eV on Mn), with Bader's analysis of the density", "program": "our DFT code", "known_error": "In our tests on over 100 crystals, our DFT code's and VASP's mean charges of an element differed by 0.01 e in the median, and by about 0.3 e at most, in perchlorates, where our DFT code's match a calculation with all the electrons."}, "notes": ["A Bader charge is not an oxidation state: in a salt it's usually smaller, and in an alloy it also counts how the atoms share the space.", "Our own script averages the atoms' charges, and gives any maximum of the density on a bond between two like atoms of a non-metal or metalloid to those atoms.", "The values leave out spin–orbit coupling.", "The remaining notes are on the crystal's structure and ground state.", "Few compounds of Pa have been made, so a missing competing phase is likelier than usual.", "In our tests on oxides, the gap in r²SCAN with a U missed measured ones by 0.5 eV on average, and was about as often too wide as too narrow.", "r²SCAN+U can choose the wrong magnetic order, or give one to a crystal that really has none.", "With a U, an order of the d orbitals can distort a crystal far more than it really does."], "values": {"mean_charges_e": {"Sr": 1.65, "Mn": 1.85, "Pa": 2.84, "O": -1.33}, "mean_basin_volumes_Å3": {"Sr": 17.7, "Mn": 7.6, "Pa": 14.8, "O": 14.2}}, "structure": {"cell": {"a": 5.767, "c": 8.605}, "sites": [["Sr", "4d", 0, 0.5, 0.25], ["Mn", "2a", 0, 0, 0], ["Pa", "2b", 0, 0, 0.5], ["O", "4e", 0, 0, 0.2549], ["O", "8h", 0.2351, 0.2351, 0]], "relaxed_in": "r²SCAN+U (U = 1.7 eV on Mn)", "starting_structure": "a guess, made by putting other elements into a known structure and scaling its cell"}, "ground_state": {"method": "r²SCAN+U", "program": "our DFT code", "energy_above_hull_meV_per_atom": 81, "magnetic_order": "antiferromagnetic"}, "notes_on_the_results": {"notes": ["The remaining notes are on the crystal's structure and ground state.", "The crystal's relaxation began in space group Fm-3m with 10 atoms in the primitive cell, and didn't keep that symmetry."]}, "run_times": {"this_property": ["Our DFT code, r²SCAN+U single point with Bader charges (20 atoms, 216 k-points, spin-polarised): 54 s on 16 vCPUs (Intel Xeon)."]}}